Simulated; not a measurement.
{"material": "amorphous SiO₂/largely crystalline HfO₂ with an oxide layer of 75% Na and 25% Li", "family": "dipole layers between amorphous silica and largely crystalline hafnia", "design": {"dopant": "Li", "codopant": "Na", "share": 75}, "added_cations_1e14_per_cm2": {"Li": 1.81, "Na": 5.44}, "method": "Learned potentials made this structure. NEP89 quenched the two films, and PET-MAD relaxed them, and then, with every mass set to 25 u, melted the middle of the stack at 5000 K, held it at 3200 K for 4.5 ps, cooled it to 1400 K in 9 ps and then to 100 K, and relaxed it. r²SCAN at 500 eV (PAW, Γ point, dipole correction) then relaxed it for up to 12 steps, towards 0.12 eV/Å. Atoms tagged 0 stayed where the potentials put them, and those tagged 2 moved as one body. The undoped stacks' and crystalline oxides' values were calculated beforehand in the DFT code, with the same PAW files. A threshold shift is the vacuum step of a blank, which is the same stack with a layer of HfO₂, less this stack's.", "check_against_measurements": "This method missed its check: for six elements, differences between mean shifts were 0.32 V off, where 0.25 was allowed and predicting no change gives 0.44. That supports a large change's direction, and not its size. The other quantities are unchecked. No measured shift was compared for Li. No measured shift was compared for Na.", "limits": "There is no silicon channel, gate metal or fixed charge, and the layer was put at the interface by hand. The potentials have no explicit long-range electrostatics. PET-MAD's energies favour large dipoles more than r²SCAN's do, so it probably exaggerates differences between layers. The slab's free faces can set its gap. The melt's height is fixed by an assumed volume for each oxide, which the added thickness mostly repeats.", "note": "This is one small glass. Its step scatters from glass to glass by 0.6 to 1.2 V, depending on the layer, so only the mean of many is a prediction. A state's shares are as the DFT code divides it among the atoms, and another division would give other shares.", "zero_of_the_shifts": "The blank only adds HfO₂ to HfO₂, which should shift nothing, yet its vacuum step lies 0.26 ± 0.05 V from that of the stack with no layer, for an unknown cause. So the zero of these shifts is unsure by about that much, and those from the blank were mostly more negative than the measured ones.", "threshold_shift_of_all_cells_V": {"mean": -1.454, "standard_error": 0.088, "cells": 125, "mean_from_the_stack_with_no_layer": -1.189}, "r2SCAN": {"vacuum_step_hafnia_less_silica_eV": -0.294, "slab_gap_eV": 4.121, "highest_filled_state_shares": {"Si": 0.0, "O": 0.94, "Hf": 0.04, "Na": 0.01, "Li": 0.0}, "lowest_empty_state_shares": {"Si": 0.28, "O": 0.64, "Hf": 0.01, "Na": 0.04, "Li": 0.04}, "threshold_shift_V": -1.333, "largest_force_left_eV_per_angstrom": 0.087, "dopants": {"Li": {"effective_coordination_number": 2.05, "oxygen_bond_angstrom": 1.875, "share_of_its_oxygens_on_Si": 1.0, "share_of_its_oxygens_on_Hf": 0.0}, "Na": {"effective_coordination_number": 3.78, "oxygen_bond_angstrom": 2.4, "share_of_its_oxygens_on_Si": 0.71, "share_of_its_oxygens_on_Hf": 0.65}}, "Si_O_Si_bridges": 41, "oxygens_on_one_Si": 14, "O_O_bonds": 0}, "structure_from_the_learned_potentials": {"cell_angstrom": [10.5, 10.5, 28.0], "elements": "Si Si O O Si O O Si O Si Si Si O O O O Si Si O O O O Si O O O O O Si O Si O O O O O Si O Si O Si O O O O O O O O O Si O Si Si Si Si O Si O O O O O Si Si O O O O O O Si O O O O O O Hf O O O O O Hf O O Hf O Hf O O Hf O O O Hf Hf O Hf Hf O O Hf O O O O Hf Hf O Hf Hf Hf O O O O Hf O O O O O O O Hf O Hf Hf O O Hf O O O O Hf Hf Hf O Hf O O O Na Na O Li Na Na Na O O Li Na", "tags": "100111101110010111010010101001011010100111000111111010001110000100111010112212212112222221111121121222211212222121211112221111112122212121211122111111111111", "positions_angstrom": [[7.366, 5.858, 14.14], [10.06, 7.42, 6.313], [2.42, 7.739, 7.452], [3.651, 8.002, 9.718], [9.627, 0.524, 11.255], [0.686, 3.505, 9.48], [6.362, 4.381, 10.676], [6.4, 3.985, 6.86], [5.574, 0.056, 10.675], [4.144, 0.032, 11.551], [6.038, 3.966, 17.531], [7.18, 6.887, 6.007], [9.618, 8.591, 7.365], [0.957, 10.473, 15.317], [2.889, 2.609, 8.376], [0.297, 10.156, 10.23], [10.063, 3.378, 10.643], [7.612, 4.502, 9.66], [6.654, 5.325, 5.917], [10.008, 4.655, 11.646], [2.307, 5.9, 5.656], [6.117, 7.909, 5.276], [4.878, 4.756, 11.287], [0.992, 3.598, 6.85], [3.972, 4.315, 10.016], [8.722, 7.001, 5.448], [10.152, 7.339, 11.293], [6.251, 1.048, 8.424], [8.091, 9.01, 7.73], [6.854, 7.234, 14.928], [3.432, 8.661, 8.302], [2.76, 0.506, 10.635], [9.285, 10.294, 12.583], [0.709, 1.144, 8.297], [8.614, 3.288, 9.986], [4.889, 4.062, 7.429], [9.125, 6.046, 11.525], [2.571, 5.163, 8.13], [4.986, 8.916, 5.902], [2.262, 6.987, 11.662], [1.668, 0.242, 9.401], [8.191, 0.866, 10.479], [0.806, 8.001, 5.409], [0.138, 6.085, 7.074], [6.625, 2.439, 6.279], [1.594, 7.814, 15.412], [5.534, 9.483, 16.738], [7.986, 6.406, 12.628], [10.393, 1.991, 11.434], [8.375, 5.902, 10.057], [3.714, 7.56, 11.262], [2.778, 10.134, 8.295], [0.906, 7.411, 12.434], [1.266, 2.675, 8.185], [3.678, 4.028, 8.496], [6.469, 0.862, 6.799], [4.815, 6.402, 11.48], [0.713, 9.012, 14.68], [4.275, 4.001, 12.532], [7.447, 4.266, 8.059], [7.717, 10.283, 6.743], [4.834, 8.659, 7.508], [3.55, 8.438, 5.215], [6.883, 0.262, 9.742], [1.484, 5.181, 6.904], [7.299, 7.582, 7.493], [4.174, 0.931, 12.838], [7.665, 9.364, 9.239], [5.324, 4.088, 19.03], [5.354, 0.035, 5.874], [4.045, 8.947, 12.032], [2.321, 7.546, 5.837], [4.768, 3.208, 16.82], [0.387, 9.177, 17.803], [3.86, 4.324, 22.734], [6.305, 7.818, 22.782], [8.236, 7.802, 19.121], [6.625, 6.066, 20.97], [7.742, 0.818, 21.25], [9.834, 1.757, 16.79], [3.904, 6.063, 20.773], [0.869, 4.727, 15.587], [2.908, 7.841, 19.155], [9.159, 9.566, 20.773], [7.742, 4.317, 21.256], [9.113, 7.818, 22.73], [3.859, 0.819, 22.725], [2.493, 7.815, 21.251], [6.3, 0.814, 22.774], [1.589, 4.497, 17.358], [5.179, 0.944, 18.387], [2.174, 2.501, 17.253], [9.189, 9.678, 18.71], [8.73, 5.212, 14.731], [9.106, 0.82, 22.726], [8.03, 9.495, 17.043], [10.213, 6.342, 15.395], [10.407, 6.066, 22.359], [6.984, 1.144, 15.177], [2.494, 4.317, 21.256], [5.158, 9.564, 22.353], [6.624, 2.568, 20.967], [1.379, 9.567, 20.972], [6.864, 7.703, 16.952], [7.293, 2.915, 17.332], [6.304, 4.313, 22.785], [0.491, 6.412, 17.64], [9.152, 2.571, 20.773], [5.156, 6.064, 22.361], [2.49, 0.818, 21.254], [3.903, 2.574, 20.775], [9.236, 5.917, 18.676], [7.745, 7.816, 21.255], [3.814, 2.507, 18.592], [1.374, 6.065, 20.964], [10.42, 4.112, 18.43], [2.878, 9.674, 17.097], [8.579, 6.563, 16.908], [9.11, 2.522, 18.548], [9.111, 4.324, 22.731], [3.906, 9.564, 20.769], [1.373, 2.566, 20.964], [2.718, 0.757, 19.106], [5.402, 7.763, 18.527], [2.787, 4.345, 19.131], [0.389, 6.345, 13.47], [6.741, 0.637, 16.992], [3.077, 6.064, 17.18], [10.406, 9.565, 22.36], [4.382, 5.995, 18.712], [1.055, 7.814, 22.781], [1.049, 0.818, 22.783], [5.155, 2.566, 22.36], [6.029, 5.602, 17.248], [1.054, 4.314, 22.781], [8.051, 4.392, 19.174], [3.862, 7.817, 22.724], [1.135, 0.71, 17.359], [10.404, 2.567, 22.358], [1.901, 7.859, 17.404], [7.872, 0.797, 18.995], [4.256, 9.622, 18.54], [6.629, 9.565, 20.962], [9.152, 6.068, 20.773], [6.287, 4.718, 14.083], [9.142, 0.338, 14.894], [8.423, 3.112, 15.326], [10.435, 0.889, 19.004], [9.955, 8.465, 9.825], [2.592, 2.535, 12.287], [5.714, 2.441, 13.69], [7.974, 8.684, 13.384], [1.159, 8.879, 13.087], [9.722, 8.411, 14.888], [4.505, 4.913, 14.146], [4.051, 10.071, 14.859]]}, "structure_after_r2SCAN": {"cell_angstrom": [10.5, 10.5, 28.0], "elements": "Si Si O O Si O O Si O Si Si Si O O O O Si Si O O O O Si O O O O O Si O Si O O O O O Si O Si O Si O O O O O O O O O Si O Si Si Si Si O Si O O O O O Si Si O O O O O O Si O O O O O O Hf O O O O O Hf O O Hf O Hf O O Hf O O O Hf Hf O Hf Hf O O Hf O O O O Hf Hf O Hf Hf Hf O O O O Hf O O O O O O O Hf O Hf Hf O O Hf O O O O Hf Hf Hf O Hf O O O Na Na O Li Na Na Na O O Li Na", "tags": "100111101110010111010010101001011010100111000111111010001110000100111010112212212112222221111121121222211212222121211112221111112122212121211122111111111111", "positions_angstrom": [[7.937, 5.472, 14.125], [10.06, 7.42, 6.313], [2.42, 7.739, 7.452], [3.796, 8.054, 9.69], [9.656, 0.309, 11.184], [0.707, 3.484, 9.474], [6.482, 4.286, 10.666], [6.4, 3.985, 6.86], [5.52, 0.089, 10.659], [4.112, 0.024, 11.563], [6.861, 3.507, 17.401], [7.18, 6.887, 6.007], [9.618, 8.591, 7.365], [1.712, 10.024, 15.152], [2.889, 2.609, 8.376], [0.29, 9.994, 10.088], [10.098, 3.18, 10.605], [7.707, 4.396, 9.642], [6.654, 5.325, 5.917], [10.062, 4.406, 11.647], [2.307, 5.9, 5.656], [6.117, 7.909, 5.276], [5.026, 4.767, 11.255], [0.992, 3.598, 6.85], [4.073, 4.33, 10.003], [8.722, 7.001, 5.448], [10.427, 7.067, 11.183], [6.251, 1.048, 8.424], [8.091, 9.01, 7.73], [7.456, 6.797, 14.984], [3.432, 8.661, 8.302], [2.722, 0.39, 10.652], [9.485, 10.0, 12.495], [0.709, 1.144, 8.297], [8.668, 3.128, 9.887], [4.889, 4.062, 7.429], [9.333, 5.85, 11.451], [2.571, 5.163, 8.13], [4.986, 8.916, 5.902], [2.55, 6.763, 11.423], [1.659, 0.204, 9.392], [8.166, 0.735, 10.559], [0.806, 8.001, 5.409], [0.138, 6.085, 7.074], [6.625, 2.439, 6.279], [2.399, 7.414, 15.125], [6.343, 8.999, 16.678], [8.315, 6.209, 12.642], [10.416, 1.772, 11.33], [8.538, 5.762, 10.014], [3.942, 7.531, 11.195], [2.778, 10.134, 8.295], [1.224, 7.104, 12.252], [1.266, 2.675, 8.185], [3.678, 4.028, 8.496], [6.469, 0.862, 6.799], [5.106, 6.429, 11.346], [1.363, 8.566, 14.557], [4.541, 4.141, 12.615], [7.447, 4.266, 8.059], [7.717, 10.283, 6.743], [4.834, 8.659, 7.508], [3.55, 8.438, 5.215], [6.846, 0.233, 9.755], [1.484, 5.181, 6.904], [7.299, 7.582, 7.493], [4.18, 0.909, 12.867], [7.585, 9.345, 9.208], [6.134, 3.595, 18.887], [5.354, 0.035, 5.874], [4.142, 8.908, 12.039], [2.321, 7.546, 5.837], [5.586, 2.774, 16.65], [1.222, 8.699, 17.626], [4.709, 3.861, 22.529], [7.154, 7.355, 22.577], [9.045, 7.344, 18.904], [7.474, 5.603, 20.765], [8.591, 0.356, 21.045], [10.637, 1.315, 16.58], [4.753, 5.6, 20.568], [1.699, 4.258, 15.296], [3.69, 7.366, 18.918], [10.008, 9.103, 20.568], [8.591, 3.854, 21.051], [9.962, 7.356, 22.526], [4.708, 0.356, 22.52], [3.342, 7.352, 21.046], [7.149, 0.351, 22.57], [2.415, 4.039, 17.101], [5.985, 0.499, 18.228], [3.002, 2.042, 17.014], [10.023, 9.228, 18.509], [9.358, 4.814, 14.553], [9.955, 0.358, 22.521], [8.841, 9.06, 16.873], [10.906, 5.849, 15.222], [11.256, 5.603, 22.154], [7.655, 0.668, 15.006], [3.342, 3.855, 21.051], [6.007, 9.101, 22.148], [7.473, 2.106, 20.762], [2.228, 9.104, 20.767], [7.673, 7.263, 16.965], [8.093, 2.441, 17.154], [7.153, 3.85, 22.58], [1.318, 5.938, 17.368], [10.001, 2.109, 20.568], [6.004, 5.602, 22.156], [3.339, 0.355, 21.049], [4.752, 2.111, 20.57], [10.105, 5.431, 18.488], [8.594, 7.353, 21.05], [4.632, 2.051, 18.397], [2.223, 5.603, 20.759], [11.264, 3.651, 18.194], [3.684, 9.228, 16.88], [9.364, 6.034, 16.768], [9.929, 2.073, 18.328], [9.96, 3.861, 22.526], [4.755, 9.101, 20.564], [2.222, 2.104, 20.759], [3.528, 0.302, 18.898], [6.193, 7.29, 18.457], [3.599, 3.909, 18.893], [0.894, 5.965, 13.276], [7.525, 0.172, 16.837], [3.906, 5.607, 16.909], [11.254, 9.103, 22.156], [5.171, 5.515, 18.512], [1.904, 7.351, 22.576], [1.898, 0.355, 22.578], [6.004, 2.104, 22.155], [6.841, 5.144, 17.159], [1.902, 3.851, 22.576], [8.892, 3.927, 18.961], [4.711, 7.354, 22.519], [1.95, 0.258, 17.178], [11.253, 2.104, 22.153], [2.729, 7.401, 17.134], [8.708, 0.35, 18.808], [5.051, 9.164, 18.359], [7.478, 9.102, 20.757], [10.001, 5.606, 20.568], [6.893, 4.287, 14.096], [9.943, 0.098, 14.669], [8.815, 2.708, 14.999], [11.26, 0.44, 18.795], [10.241, 8.197, 9.68], [2.82, 2.858, 13.245], [6.078, 2.137, 13.73], [8.378, 8.477, 13.657], [1.465, 8.565, 12.915], [10.422, 7.924, 14.912], [5.161, 4.826, 14.221], [4.271, 9.746, 14.625]]}, "run_times": ["melt and quench of 2 cells with the learned potential PET-MAD, 64 runs (156 atoms): 2,071 to 7,393 s each on 4 vCPUs (AMD EPYC, Intel Xeon).", "r²SCAN relaxation, 126 runs (156 atoms): 105 to 1,042 s each on 16 vCPUs (AMD EPYC, Intel Xeon).", "HSE06 single point, 4 runs (156 atoms): 309 to 415 s each on 16 vCPUs (AMD EPYC)."]}